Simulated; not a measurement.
{"formula": "LiSr4Si4N8F", "space_group": "P4nc", "property": "effective masses", "method": {"name": "r²SCAN without spin–orbit coupling or phonons, as the bare bands' conductivity masses, averaged over each edge's carriers at 300 K", "program": "The DFT code and BoltzTraP2 26.3.1", "known_error": "In our tests against HSE06 with spin–orbit coupling, r²SCAN's mean masses were 8% off for the electrons of 12 semiconductors and 13% off for the holes of nine, which were mostly too light."}, "notes": ["A carrier's mass is the harmonic mean over directions.", "The distance to the next band is the least at one k-point, among the states within 0.1 eV of the edge.", "The remaining notes are on the crystal's structure and ground state.", "The gap in r²SCAN is typically 20 to 30% too narrow, by our tests."], "structure": {"cell": {"a": 9.319, "c": 5.5}, "sites": [["Li", "2a", 0, 0, -0.0009], ["Sr", "8c", 0.0561, 0.2667, 0.4102], ["Si", "8c", 0.1196, 0.7702, 0.9077], ["N", "8c", 0.0644, 0.2085, 0.9142], ["N", "8c", 0.1729, 0.675, 0.6568], ["F", "2a", 0, 0, 0.371]], "relaxed_in": "r²SCAN", "starting_structure": "a calculated one from the Materials Cloud three-dimensional crystals database, as copied in the data set Massive Atomic Diversity"}, "values": {"electron_mass_mₑ": 0.73, "electron_masses_by_direction_mₑ": {"in the ab plane": 0.6, "along c": 1.3}, "electron_density_of_states_mass_mₑ": 0.77, "effective_density_of_conduction_states_at_300_K_per_cm3": 1.7e+19, "conduction_bottom_at": "Γ", "distance_to_the_next_conduction_band_eV": 0.11, "hole_mass_mₑ": 1.1, "hole_masses_by_direction_mₑ": {"in the ab plane": 2.5, "along c": 0.53}, "hole_density_of_states_mass_mₑ": 3.2, "effective_density_of_valence_states_at_300_K_per_cm3": 1.4e+20, "valence_top_at": "Γ", "distance_to_the_next_valence_band_eV": 0.0}, "ground_state": {"method": "r²SCAN", "program": "dft", "energy_above_hull_meV_per_atom": 0, "magnetic_order": "none"}, "notes_on_the_results": {"notes": ["Two bands meet at the valence top."]}, "run_times": {"this_property": ["r²SCAN single point with band energies, 6 runs (36 atoms, 24 k-points): from 15 s (bands at 11 k-points) to 86 s (bands at 320 k-points) on 16 vCPUs (AMD EPYC), summing to 5.0 min.", "BoltzTraP2, band interpolation and Boltzmann transport (36 atoms, 6 bands, 215 irreducible k-points): 5 s on 4 vCPUs (Intel Xeon).", "Together these used 81 vCPU-minutes."]}}